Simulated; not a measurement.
{"formula": "Mg2SnSiN4", "space_group": "I-42m", "property": "elastic stiffness", "method": {"name": "r²SCAN, from the stresses under strains of about 1% with the atoms relaxed, at 0 K", "program": "dft", "known_error": "In our tests of r²SCAN on semiconductors and insulators without moments, the bulk modulus was typically 6% from the measured one (167 crystals), and the shear modulus 4%, mostly too high (57)."}, "notes": ["The constants are the independent ones, in Voigt's notation, with x along a and y in the plane of a and b.", "The first three moduli are a polycrystal's, as Hill's means of Reuss's and Voigt's bounds, and they give the sound speeds and the Debye temperature. The hydrostatic bulk modulus is a single crystal's, in the limit of zero pressure. The minimum conductivity is Cahill's estimate of what vibrations alone would carry in the same solid fully disordered, at high temperature, and isn't the crystal's.", "An elastically stable crystal can still have unstable vibrations.", "The values leave out spin–orbit coupling.", "The remaining notes are on the crystal's structure and ground state.", "The gap in r²SCAN is typically 20 to 30% too narrow, by our tests."], "structure": {"cell": {"a": 4.511, "c": 9.482}, "sites": [["Mg", "4d", 0, 0.5, 0.25], ["Sn", "2a", 0, 0, 0], ["Si", "2b", 0, 0, 0.5], ["N", "8i", 0.2196, 0.2196, 0.3866]], "relaxed_in": "r²SCAN", "starting_structure": "a calculated one from the Alexandria database"}, "values": {"bulk_modulus_GPa": 164, "shear_modulus_GPa": 86.8, "young_modulus_GPa": 221, "poisson_ratio": 0.28, "elastically_stable": true, "elastic_constants_GPa": {"C11": 228, "C12": 153, "C13": 118, "C33": 244, "C44": 118, "C66": 146}, "density_g_per_cm3": 4.33, "hydrostatic_bulk_modulus_GPa": 164, "bulk_modulus_bounds_GPa": [164, 164], "shear_modulus_bounds_GPa": [76.4, 97.3], "universal_anisotropy_index": 1.4, "bulk_over_shear_modulus": 1.89, "young_moduli_along_x_y_z_GPa": [117, 117, 171], "linear_compressibilities_along_x_y_z_per_TPa": [1.94, 1.94, 2.22], "longitudinal_sound_speed_km_per_s": 8.04, "transverse_sound_speed_km_per_s": 4.48, "mean_sound_speed_km_per_s": 4.99, "debye_temperature_K": 648, "minimum_lattice_thermal_conductivity_W_per_m_K": 1.8}, "ground_state": {"method": "r²SCAN", "program": "dft", "energy_above_hull_meV_per_atom": 74, "magnetic_order": "none"}, "run_times": {"this_property": ["r²SCAN relaxation in a fixed cell for the elastic constants, 4 runs (8 atoms, 200 k-points, 5 steps): 13 to 40 s each on 4 vCPUs, summing to 1.7 min."]}}